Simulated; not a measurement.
{"formula": "Pd3Cu3In2", "space_group": "Pmmm", "property": "electric field gradients and quadrupole couplings", "method": {"name": "r²SCAN", "program": "our DFT code", "known_error": "In our tests on 74 crystals, 83 quadrupole couplings of various elements lay typically 10% from the measured ones, and within 25% four times in five, though small ones can be far off."}, "notes": ["The gradients are for atoms at rest. Vzz is the tensor's principal value of largest size. A coupling is the size of eQVzz/h, for the isotope's tabulated quadrupole moment Q (Stone, IAEA, INDC(NDS)-0833, 2021). A site's number counts its element's sites in the structure's order.", "Spin–orbit coupling is left out, which can move the gradients at and beside In. In our tests it moved some heavy elements' by next to nothing, and Bi's in Bi₂Se₃ by over half."], "caution": "Some of these results are doubtful; see the notes after them.", "structure": {"cell": {"a": 3.975, "b": 3.961, "c": 7.581}, "sites": [["Pd", "1a", 0, 0, 0], ["Pd", "1c", 0, 0, 0.5], ["Pd", "1f", 0.5, 0.5, 0], ["Cu", "1h", 0.5, 0.5, 0.5], ["Cu", "2s", 0.5, 0, 0.2538], ["In", "2r", 0, 0.5, 0.2503]], "relaxed_in": "r²SCAN", "starting_structure": "a calculated one from the Alexandria database"}, "values": {"sites": {"Pd1": {"Vzz_1e21_V_per_m2": -6.77, "asymmetry": 0.98, "isotope": "105Pd", "quadrupole_coupling_size_MHz": 108, "highest_NQR_line_MHz": 28.7}, "Pd2": {"Vzz_1e21_V_per_m2": -4.52, "asymmetry": 0.3, "isotope": "105Pd", "quadrupole_coupling_size_MHz": 72.1, "highest_NQR_line_MHz": 21.2}, "Pd3": {"Vzz_1e21_V_per_m2": -6.71, "asymmetry": 0.98, "isotope": "105Pd", "quadrupole_coupling_size_MHz": 107, "highest_NQR_line_MHz": 28.4}, "Cu1": {"Vzz_1e21_V_per_m2": -3.31, "asymmetry": 0.66, "Vzz_axis": "along b", "isotope": "63Cu", "quadrupole_coupling_size_MHz": 17.6, "highest_NQR_line_MHz": 9.43}, "Cu2": {"Vzz_1e21_V_per_m2": -3.32, "asymmetry": 0.42, "Vzz_axis": "along c", "isotope": "63Cu", "quadrupole_coupling_size_MHz": 17.7, "highest_NQR_line_MHz": 9.08}, "In": {"Vzz_1e21_V_per_m2": 3.15, "asymmetry": 0.81, "isotope": "115In", "quadrupole_coupling_size_MHz": 58.9, "highest_NQR_line_MHz": 9.27}}}, "ground_state": {"method": "r²SCAN", "program": "our DFT code", "energy_above_hull_meV_per_atom": 59, "magnetic_order": "none"}, "notes_on_the_results": {"notes": ["By Löwdin's projections, Cu1's d orbitals hold 9.78 electrons, and dxy + dx²−y² − (dxz + dyz)/2 − dz² is −0.02, with z along the axis of Vzz; Cu2's d orbitals hold 9.78 electrons, and dxy + dx²−y² − (dxz + dyz)/2 − dz² is −0.02, with z along the axis of Vzz. These counts move charge from anions to cations, so they compare only between sites with like neighbours, and to about 0.03 electron. A positive imbalance makes Vzz more positive, but uneven p orbitals, which aren't counted, often outweigh it.", "The gradient at Pd1, Pd2 and Pd3 is what is left of large parts that cancel. In our repeats of gradients over 0.3 × 10²¹ V/m² that passed our other checks, our DFT code's and VASP's sizes differed by over a quarter at 3 of 36 sites of Pd and 12 of 55 of Pt.", "At Pd1, Pd2, Pd3 and In, a coarser mesh of k-points may change the gradient by up to a quarter, or by 0.04 × 10²¹ V/m² where it is small.", "Where the asymmetry is near 1, Vzz's sign and axis say little."]}, "run_times": {"this_property": ["Our DFT code, r²SCAN single point with electric field gradients, 2 runs (8 atoms): 19 s (1,584 k-points) and 29 s (3,366 k-points) on 16 vCPUs (AMD EPYC).", "Our DFT code, r²SCAN single point (8 atoms, 800 k-points): 45 s on 4 vCPUs (AMD EPYC).", "Together these used 16 vCPU-minutes."]}}